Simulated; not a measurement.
{"formula": "Sr4BiNTe", "space_group": "Cmcm", "property": "Bader charges", "method": {"name": "r²SCAN+rVV10, with Bader's analysis of the density", "program": "our DFT code", "known_error": "In our tests on over 100 crystals, our DFT code's and VASP's mean charges of an element differed by 0.01 e in the median, and by about 0.3 e at most, in perchlorates, where our DFT code's match a calculation with all the electrons."}, "notes": ["Sites are numbered by element in the order of the structure's list, and are given only where an element's atoms differ by 0.05 e or more.", "A Bader charge is not an oxidation state: in a salt it's usually smaller, and in an alloy it also counts how the atoms share the space.", "Our own script averages the atoms' charges, and gives any maximum of the density on a bond between two like atoms of a non-metal or metalloid to those atoms.", "The values leave out spin–orbit coupling.", "The remaining notes are on the crystal's structure and ground state.", "Without spin–orbit coupling, the gap in r²SCAN+rVV10 of a compound of Pb, Bi or Po can be far wider than the real one, as it is in PbTe and Bi₂Te₃.", "With spin–orbit coupling a gap in r²SCAN+rVV10 is usually too narrow, so it needn't be nearer the real one than the gap without."], "values": {"mean_charges_e": {"Sr": 1.39, "Bi": -2.01, "N": -2.01, "Te": -1.55}, "charges_of_unlike_sites_e": {"Sr1": 1.42, "Sr2": 1.43, "Sr3": 1.36}, "mean_basin_volumes_Å3": {"Sr": 20.7, "Bi": 61.4, "N": 20.4, "Te": 55.5}}, "structure": {"cell": {"a": 7.21, "b": 16.919, "c": 7.213}, "sites": [["Sr", "4c", 0, 0.0905, 0.25], ["Sr", "4c", 0, 0.406, 0.25], ["Sr", "8d", 0.25, 0.25, 0], ["Bi", "4c", 0, 0.8917, 0.25], ["N", "4c", 0, 0.2529, 0.25], ["Te", "4c", 0, 0.609, 0.25]], "relaxed_in": "r²SCAN+rVV10", "starting_structure": "a calculated one from the Alexandria database"}, "ground_state": {"method": "r²SCAN+rVV10", "program": "our DFT code", "energy_above_hull_meV_per_atom": 32, "magnetic_order": "none"}, "run_times": {"this_property": ["Our DFT code, r²SCAN+rVV10 single point with Bader charges (14 atoms, 90 k-points): 32 s on 4 vCPUs (AMD EPYC)."]}}